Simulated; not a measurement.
{"formula": "Ca5Ge2N6", "space_group": "C2/c", "property": "electronic permittivity and Born charges", "method": {"name": "HSE06 perturbation theory, with the ions held, on the structure from r²SCAN", "program": "dft", "known_error": "In our tests of HSE06 on 19 crystals without moments, the electronic permittivity was typically 2% from the measured one, and at worst 35% too low."}, "notes": ["The indices and the reflectance, at normal incidence, hold well below the gap and above the vibrations, and the polarisability is by Clausius and Mossotti's relation. A single permittivity is a mean over directions, and the single index and the reflectance follow from the mean electronic permittivity. The principal indices are listed lowest first, and the birefringence is their spread.", "Tensors have x along a and y in the plane of a and b, and a Born tensor is that of the atom at its site's listed position, with a row for each direction of the field. An element's sites are numbered in the structure's order.", "The structure's stability wasn't tested in HSE06.", "The remaining notes are on the crystal's structure and ground state.", "The gap in r²SCAN is typically 20 to 30% too narrow, by our tests."], "caution": "Some of these results are doubtful; see the notes after them.", "values": {"electronic_permittivity": 4.81, "refractive_index": 2.19, "principal_refractive_indices": [2.183, 2.186, 2.211], "birefringence": 0.029, "reflectance_below_the_gap": 0.14, "electronic_polarisability_Å3_per_formula_unit": 26.1, "electronic_permittivity_tensor": [[4.89, 0, 0.01], [0, 4.77, 0], [0.01, 0, 4.78]], "born_charges_e": [{"site": "Ca1", "mean": 2.42, "tensor": [[2.44, 0, -0.13], [0, 2.07, 0], [-0.11, 0, 2.76]]}, {"site": "Ca2", "mean": 2.33, "tensor": [[2.44, -0.1, -0.09], [-0.11, 2.63, -0.24], [-0.01, -0.18, 1.92]]}, {"site": "Ca3", "mean": 2.25, "tensor": [[2.19, -0.33, 0.14], [-0.36, 1.96, 0.31], [-0.07, 0.24, 2.59]]}, {"site": "Ge", "mean": 2.58, "tensor": [[2.75, -0.09, -0.05], [-0.03, 2.34, -0.58], [-0.07, -0.65, 2.66]]}, {"site": "N1", "mean": -2.8, "tensor": [[-3.32, 0.41, -0.4], [0.29, -2.33, 0.08], [-0.39, 0.17, -2.75]]}, {"site": "N2", "mean": -2.83, "tensor": [[-3.05, -0.35, 0.43], [-0.4, -2.58, 0.22], [0.52, 0.27, -2.85]]}, {"site": "N3", "mean": -2.75, "tensor": [[-2.23, 0.05, 0.04], [0.06, -3.06, 0.06], [0.07, 0.24, -2.96]]}]}, "structure": {"cell": {"a": 10.171, "b": 6.001, "c": 12.987, "beta": 99.45}, "sites": [["Ca", "4e", 0, 0.1219, 0.25], ["Ca", "8f", 0.0753, 0.2466, 0.0055], ["Ca", "8f", 0.1513, 0.4084, 0.7157], ["Ge", "8f", 0.2199, 0.3731, 0.4201], ["N", "8f", 0.0495, 0.4587, 0.3707], ["N", "8f", 0.1522, 0.0286, 0.6553], ["N", "8f", 0.2284, 0.0482, 0.4363]], "relaxed_in": "r²SCAN", "starting_structure": "a calculated one from the Materials Project"}, "ground_state": {"method": "r²SCAN", "program": "dft", "energy_above_hull_meV_per_atom": 14, "magnetic_order": "none"}, "notes_on_the_results": {"notes": ["Those differ slightly, which adds to the error of any difference between the runs, and can by itself fail a check.", "The field's k-mesh was a little too coarse. So HSE06's response is corrected by two thirds of the change that r²SCAN shows from that mesh to a converged one, since HSE06's electronic permittivity changed by about that share in our tests. Uncorrected, the mean electronic permittivity is 4.78.", "The remaining notes are on the crystal's structure and ground state.", "The crystal lies 14 meV per atom above another structure of this formula, one built by analogy with a form of Ca₅Si₂N₆, in space group C2/m."]}, "run_times": {"this_property": ["HSE06 single point (26 atoms, 15 k-points): 26 s on 16 vCPUs (Intel Xeon).", "HSE06 DFPT permittivity and Born charges with their ground state (26 atoms, 15 k-points): 16 min on 32 vCPUs (Intel Xeon).", "r²SCAN DFPT permittivity and Born charges with their ground state (26 atoms, 15 k-points): 1.8 min on 16 vCPUs (Intel Xeon).", "r²SCAN DFPT permittivity and Born charges with their ground state (26 atoms, 50 k-points, further k-points of its own for the field's response): 55 s on 16 vCPUs (Intel Xeon).", "Together these used 9.2 vCPU-hours."]}}